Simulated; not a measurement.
{"formula": "InTe2Se", "space_group": "P2_1/m", "property": "band gap", "method": {"name": "HSE06, without phonons or spin–orbit coupling, but for the values that name the coupling", "program": "dft", "known_error": "In our tests HSE06 closed several narrow gaps, of up to 0.3 eV, and an optical one of 0.75 eV. A zero can also be false where the real crystal has a lower symmetry."}, "notes": ["The calculation keeps the crystal's symmetry, so it could miss a gap that needs orbitals or charges to order, or atoms to pair."], "values": {"band_gap_eV": 0.0, "band_gap_with_spin_orbit_eV": 0.0}, "structure": {"cell": {"a": 4.406, "b": 4.289, "c": 12.587, "beta": 90.52}, "sites": [["In", "2e", 0.1025, 0.25, 0.117], ["Te", "2e", 0.2194, 0.25, 0.3411], ["Te", "2e", 0.2811, 0.25, 0.6391], ["Se", "2e", 0.2726, 0.25, 0.915]], "relaxed_in": "r²SCAN+rVV10", "starting_structure": "a calculated one from the Alexandria database"}, "ground_state": {"method": "r²SCAN+rVV10", "program": "dft", "energy_above_hull_meV_per_atom": 85, "band_gap_eV": 0.0, "band_gap_with_spin_orbit_eV": 0.0, "magnetic_order": "none"}, "notes_on_the_results": {"notes": ["When HSE06 is made self-consistent with spin–orbit coupling, there is still no gap."]}, "run_times": {"this_property": ["HSE06 single point with band energies (8 atoms, 60 k-points, bands at 8 k-points): 1.8 min on 16 vCPUs (AMD EPYC).", "r²SCAN+SOC single point with band energies (8 atoms, 120 k-points, with a search for the band edges over many further k-points): 18 s on 16 vCPUs (AMD EPYC).", "HSE06+SOC single point with band energies (8 atoms, 60 k-points, bands at 2 k-points): 8.7 min on 32 vCPUs (AMD EPYC).", "r²SCAN single point (8 atoms, 36 k-points): 5 s on 4 vCPUs (AMD EPYC).", "r²SCAN single point (8 atoms, 378 k-points): 11 s on 16 vCPUs (AMD EPYC).", "r²SCAN single point with band energies (8 atoms, 196 k-points, bands at 270 k-points): 14 s on 16 vCPUs (AMD EPYC).", "Together these used 5.3 vCPU-hours."]}}